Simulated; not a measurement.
{"formula": "Nb2V3Mn", "space_group": "R-3m", "property": "magnetic ground state among collinear orders", "method": {"name": "r²SCAN", "program": "dft", "known_error": "On metals of V to Ni other than oxides and halides in our tests, it told rightly whether a magnet has a net moment or is an antiferromagnet in 82 of 96, made strong magnets' net moments 14% too large on average, and gave moments to 13 of 22 that have no magnetic order. Its competing phases and elements may have used any of our builds. Put on one zero, their energies agreed within 0.13 meV per atom in nine of ten, but about one magnetic run in fifty ended in another state."}, "notes": ["The moments are spins alone, and a site's is that within a sphere whose radius is about 0.4 of its atom's shortest bond.", "Plain r²SCAN's moments in the antiferromagnetic metals that we tested were about right where the measured ones are large, but 1 to 2 μB too high where those are about 2 μB or less. Plain r²SCAN also gives moments, small or large, to many metals that have no magnetic order."], "caution": "Some of these results are doubtful; see the notes after them.", "structure": {"cell": {"a": 5.044, "c": 11.937}, "sites": [["Nb", "6c", 0, 0, 0.3745], ["V", "9d", 0.5, 0, 0.5], ["Mn", "3a", 0, 0, 0]], "relaxed_in": "r²SCAN", "starting_structure": "a calculated one from the Alexandria database"}, "values": {"magnetic_order": "antiferromagnetic", "kind_of_order_is_decided_in_this_method": false, "net_moment_μB_per_formula_unit": 0.0, "site_moments_μB": {"V": [0.23, -0.23, 0.0], "Mn": [0.83, -0.83]}, "list_of_orders": [{"order": "the ground state's order (spins opposed in 1/3 of the Mn–Mn pairs at 4.92 Å)", "energy_meV_per_magnetic_atom": -0.9}, {"order": "no moments", "energy_meV_per_magnetic_atom": 0}]}, "ground_state": {"method": "r²SCAN", "program": "dft", "energy_above_hull_meV_per_atom": 0}, "notes_on_the_results": {"notes": ["By their coarse meshes of k-points, the list's energies can be several meV off.", "The magnetic order is undecided, since the lowest states are too close to rank with confidence. The values are for one of them. Spins are opposed in 1/3 of the Mn–Mn pairs at 4.93 Å and in 2/3 at 5.04 Å. The spins form alternating (101) layers, 4.1 Å apart. DFT often gives a metal weak moments that the real one lacks, so this one's may not be real.", "This is the lowest state found from 16 collinear starts. The list's distances and energies, per Mn, are from rougher runs with fewer k-points, on the structure relaxed from parallel spins. With the two compared states relaxed and with the full k-points, this state lies 1.2 meV per Mn below the state without moments."]}}